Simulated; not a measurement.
{"formula": "TiS2", "space_group": "R-3m", "property": "point defect", "of": {"defect": "Si on Ti's site"}, "method": {"name": "r²SCAN+rVV10 supercell at one k-point, searched from several starting structures in PBEsol, corrected for its size, and set against HSE06's band edges", "program": "VASP 6.6.1, with our DFT code for the band edges and the permittivity, and pydefect 0.10.1 for the correction", "known_error": "This sort of defect wasn't checked systematically, but donors' levels deeper than 0.1 eV were 0.4 eV from measured ones on average, and anion vacancies' 0.6 eV; formation energies were 0.5 eV off for Schottky and Frenkel pairs, nearly all in halides, and a like calculation of neutral oxygen vacancies was 0.8 eV off."}, "notes": ["Charges from +2 to −2 were calculated, in a supercell of 48 atoms whose images lie 10.1 Å apart. There, at one mean-value k-point, away from Γ, VASP relaxed 13 defect structures with PBEsol, and then, with r²SCAN+rVV10, the best at each charge that the defect held. A relaxation stops, often at its first step in the second functional, once it is predicted to gain under 4 meV more in the first or 8 meV in the second, and that gain is counted. One that runs out of steps may have up to 50 meV left. The size correction (after Kumagai and Oba) uses a static permittivity of 6 to 130 by axis.", "An electron that might trap itself beside it wasn't sought. Only the nearest neighbours are listed, so longer bonds may be left out."], "caution": "The crystal's structure or ground state is in some doubt; see the notes after the results.", "values": {"host_band_gap_eV": 0.66, "stable_charges": [0], "transition_levels": [], "formation_energy_with_fermi_level_at_valence_band_top_eV": {"+2": 1.72, "0": 0.89}, "formation_energy_with_fermi_level_in_mid_gap_eV": 0.89, "growth_for_these_energies": {"favours_the_defect": "most", "chemical_potentials_from_elements_at_0_K_eV": {"Si": -1.86, "Ti": -4.06}, "in_equilibrium_with": ["solid SiS₂ from the Materials Project"]}}, "structure": {"cell": {"a": 3.41, "c": 18.91}, "sites": [["Ti", "3a", 0, 0, 0], ["S", "6c", 0, 0, 0.4076]], "relaxed_in": "r²SCAN+rVV10", "starting_structure": "a calculated one from the Materials Project"}, "ground_state": {"method": "r²SCAN+rVV10", "program": "our DFT code", "energy_above_hull_meV_per_atom": 27, "magnetic_order": "none"}, "notes_on_the_results": {"notes": ["Aligned by the mean electrostatic potential, HSE06's valence-band top lies 0.19 eV below r²SCAN+rVV10's, and its conduction-band bottom 0.31 eV above r²SCAN+rVV10's, whose gap is 0.16 eV with the supercell's settings. Unless it is said below, a deep level stays put while those edges move, so its depth changes by that edge's shift.", "The defect is neutral at every Fermi level, with no level in the gap. No positive state was found to be stable in the gap (though the crossing (+2/0) lies only 0.41 eV inside the valence band).", "At a charge of 0, it has 6 S at 2.29 to 2.32 Å, where Ti had 6 S at 2.42 Å.", "The remaining notes are on the crystal's structure and ground state.", "The crystal's relaxation moved far from the starting structure.", "The crystal lies 27 meV per atom above another structure of this formula, one from the Materials Project in space group P-3m1.", "In r²SCAN+rVV10, a gap as narrow as this crystal's is often half the real one, or less."]}, "run_times": {"this_property": ["Our DFT code, r²SCAN single point, 2 runs (3 atoms): 5 s (196 k-points) and 6 s (722 k-points) on 4 vCPUs (AMD EPYC).", "Our DFT code, r²SCAN single point with band energies, 3 runs (3 atoms, 432 k-points): from 5 s (bands at 8 k-points) to 7 s (bands at 214 k-points) on 4 vCPUs (AMD EPYC), summing to 17 s.", "Our DFT code, HSE06 single point with band energies (3 atoms, 256 k-points, bands at 1 k-point): 15 s on 16 vCPUs (AMD EPYC).", "Our DFT code, HSE06 single point (3 atoms, 256 k-points): 9 s on 16 vCPUs (AMD EPYC).", "Our DFT code, r²SCAN DFPT Γ-point phonons, permittivity and Born charges with their ground state (3 atoms, 722 k-points, 3,136-point k-mesh for the density and further k-points of its own for the field's response): 26 s on 16 vCPUs (AMD EPYC).", "pydefect, finite-size charge corrections, 13 runs: 3 to 4 s each on 4 vCPUs (AMD EPYC), summing to 46 s.", "Its runs, timed or not, include those on the perfect crystal, and any on an element, but not those behind its hull of competing phases."]}}